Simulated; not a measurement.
{"formula": "VCoRuIr", "space_group": "Pmmm", "property": "plasma frequency and Fermi velocity", "method": {"name": "r²SCAN", "program": "The DFT code and BoltzTraP2 26.3.1", "known_error": "In our tests on 28 metals, its plasma frequencies missed the measured ones by 13% in the median and were mostly too high, most of all in the magnets Fe and FeSn, at 1.7 and 2.6 times the measured."}, "notes": ["BoltzTraP2 interpolated the bands from 808 irreducible k-points. The sums over the Fermi surface are at 300 K, without spin–orbit coupling. The plasma frequency is Drude's, unscreened. All electrons are taken to have one mean free path λ, which isn't calculated. Correlations that make electrons heavier are left out.", "These are the figures of the magnetic order that is given, and can change much with that order.", "The remaining notes are on the crystal's structure and ground state.", "r²SCAN puts the magnetic metals Cr, Fe and Co too low in energy beside many of their compounds, so one that has been made can seem unstable, most of all where that element is among its competing phases.", "r²SCAN can give a metal moments that are too large, or that the real one lacks, and can choose the wrong order."], "structure": {"cell": {"a": 3.596, "b": 3.762, "c": 3.779}, "sites": [["V", "1a", 0, 0, 0], ["Co", "1g", 0, 0.5, 0.5], ["Ru", "1f", 0.5, 0.5, 0], ["Ir", "1d", 0.5, 0, 0.5]], "relaxed_in": "r²SCAN", "starting_structure": "a calculated one from the Alexandria database"}, "values": {"plasma_frequency_eV": 4.61, "rms_fermi_velocity_1e5_m_per_s": 3.38, "resistivity_times_mean_free_path_1e-16_ohm_m2": 8.72, "lowest_plasma_frequency_eV": 4.18, "highest_plasma_frequency_eV": 4.87, "resistivity_times_mean_free_path_along_best_axis_1e-16_ohm_m2": 7.56, "resistivity_times_mean_free_path_along_worst_axis_1e-16_ohm_m2": 10.1}, "ground_state": {"method": "r²SCAN", "program": "dft", "energy_above_hull_meV_per_atom": 67, "magnetic_order": "antiferromagnetic"}, "notes_on_the_results": {"notes": ["The plasma frequency is 4.87 eV along a, 4.76 along c and 4.18 along b, with a root mean square of 4.61. On their own k-mesh, these sums have 0.91 states per eV and atom at the Fermi level.", "The resistivity times λ is 7.56 × 10⁻¹⁶ Ω m² along a, 8.90 along c and 10.1 along b, with a harmonic mean of 8.72."]}, "run_times": {"this_property": ["r²SCAN single point with band energies, 6 runs (8 atoms, 2,156 k-points, spin-polarised): from 20 s (bands at 124 k-points) to 58 s (bands at 320 k-points) on 16 vCPUs (AMD EPYC), summing to 3.5 min.", "BoltzTraP2, band interpolation and Boltzmann transport, 3 runs (8 atoms, 18 bands): from 5 s (124 irreducible k-points) to 10 s (808 irreducible k-points) on 4 vCPUs (AMD EPYC), summing to 24 s.", "Together these used 57 vCPU-minutes."]}}